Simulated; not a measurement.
{"formula": "K3Sr2USe6", "space_group": "C2/m", "property": "orbital make-up of the electronic states", "method": {"name": "r²SCAN+rVV10, with Löwdin's projections of the states", "program": "our DFT code", "known_error": "In our tests on 61 crystals, our DFT code and VASP agreed within 0.05 eV on a centre and 1 point on a share nine times in ten, but another choice of orbitals often changes a share by 10 to 60% of itself, and typically moves a centre by 0.1 eV, or by 0.3 for an early metal's d and 0.7 for a metal's p."}, "notes": ["Our DFT code projects the states on free atoms' orbitals, made orthogonal by Löwdin's method, and our own script averages over energy, so counts and shares are approximate.", "A shell's centre is the mean energy of the middle 80% of its filled states, over all its element's atoms, and its marks are the means around their 10% and 90% points. Its count includes its share of the bonds, so a formally empty shell has one too.", "Energies are from the valence-band top, and states are counted down to −12 eV, or −17 for K 3p, U 6d and Se 4p. A shell may have gaps between its marks, so its centre is a mean and needn't be a level. Weight in a distant band can pull a mark far out, and the centre too.", "In reality the 5f states of U are much changed by spin–orbit coupling and by correlation, which are left out, so their figures are only a rough guide.", "The shares of the highest filled and the lowest empty state are means over any states that are degenerate with them. Those within 0.3 eV can differ, since a flatter band nearby can outweigh that state.", "The rest of the states lies in shells that aren't named, such as most elements' outer s, or in no orbital, as between the atoms. Most metals' empty p shells aren't projected on, so their neighbours' counts and shares take in part of that weight.", "The empty d shell of Sr is projected on for the shares, and not for the counts.", "The d shells of Sr and U are wide enough to take in part of the neighbours' states, so their weight in the filled states can be too high.", "These states are calculated without spin–orbit coupling, which would split Se 4p.", "The remaining notes are on the crystal's structure and ground state.", "A partly filled 5f shell has several states in r²SCAN, and a calculation can end in one that is up to 0.1 eV per atom above the lowest, with another gap and another ranking of the magnetic orders.", "The ground state's moments on uranium are the spins alone, without the orbital moments that spin–orbit coupling brings. The real moments on uranium, and their order, may be quite different, or they may vanish.", "r²SCAN puts the filled 5f levels of uranium too high and the empty ones too low, so the real gap may be much wider than r²SCAN's.", "With spin–orbit coupling a gap in r²SCAN+rVV10 is usually too narrow, so it needn't be nearer the real one than the gap without.", "r²SCAN+rVV10 can choose the wrong magnetic order, or give one to a crystal that really has none."], "caution": "The crystal's structure or ground state is in some doubt; see the notes after the results.", "structure": {"cell": {"a": 7.57, "b": 13.094, "c": 7.92, "beta": 108.69}, "sites": [["K", "2a", 0, 0, 0], ["K", "4g", 0, 0.327, 0], ["Sr", "4h", 0, 0.1661, 0.5], ["U", "2d", 0, 0.5, 0.5], ["Se", "4i", 0.2708, 0, 0.713], ["Se", "8j", 0.2223, 0.3486, 0.7127]], "relaxed_in": "r²SCAN+rVV10", "starting_structure": "a calculated one from the Alexandria database"}, "values": {"filled_shells": {"K 3p": {"electrons_per_atom": 6.0, "centre_eV": -13.02, "lower_mark_eV": -13.1, "upper_mark_eV": -12.9}, "U 6d": {"electrons_per_atom": 2.6, "centre_eV": null, "lower_mark_eV": null, "upper_mark_eV": -1.5}, "U 5f": {"electrons_per_atom": 2.8, "centre_eV": -0.53, "lower_mark_eV": -1.2, "upper_mark_eV": 0.0}, "Se 4p": {"electrons_per_atom": 5.0, "centre_eV": -1.24, "lower_mark_eV": -2.3, "upper_mark_eV": -0.5}}, "shares_within_0.3_eV_of_the_valence_band_top_percent": {"U 5f": 52, "Se 4p": 46, "Sr 4d": 1, "the rest": 1}, "shares_within_0.3_eV_of_the_conduction_band_bottom_percent": {"U 5f": 68, "Se 4p": 24, "Sr 4d": 3, "the rest": 5}, "shares_of_the_highest_filled_state_percent": {"U 5f": 99, "Se 4p": 1}, "shares_of_the_lowest_empty_state_percent": {"U 5f": 73, "Se 4p": 16, "Sr 4d": 4, "the rest": 6}}, "ground_state": {"method": "r²SCAN+rVV10", "program": "our DFT code", "energy_above_hull_meV_per_atom": 0, "magnetic_order": "antiferromagnetic"}, "notes_on_the_results": {"notes": ["Part of U 6d lies far down, among the s bands, which pull its lower mark down to −11.4 eV, and can pull its centre too, which comes out at −3.34 eV, so neither is given as a value.", "The highest energy at which K 3p holds most of the states is −12.91 eV, and the next band begins 1.00 eV above that.", "The remaining notes are on the crystal's structure and ground state.", "The spins lie 7.6 Å or more apart and hardly couple, so they would be paramagnetic at all but the lowest temperatures.", "The ground state's band edges weren't searched for again with spin–orbit coupling, so its gap with that may be too wide."]}, "run_times": {"this_property": ["Our DFT code, r²SCAN+rVV10 single point with density of states, 2 runs (24 atoms, 48 k-points, 320-point k-mesh for the density of states, spin-polarised): 3.2 to 7.5 min each on 16 vCPUs.", "Of these, the runs added for the analysis of the shells (methods run: r²SCAN+rVV10) used 51 vCPU-minutes.", "Of these, the runs added for the analysis of the band edges (methods run: r²SCAN+rVV10) used 2.0 vCPU-hours.", "A calculation may also rest on runs that weren't added for it."]}}